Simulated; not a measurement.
{"formula": "Pd5Zn2In", "space_group": "Pbam", "property": "plasma frequency and Fermi velocity", "method": {"name": "r²SCAN", "program": "The DFT code and BoltzTraP2 26.3.1", "known_error": "In our tests on 28 metals, its plasma frequencies missed the measured ones by 13% in the median and were mostly too high, most of all in the magnets Fe and FeSn, at 1.7 and 2.6 times the measured."}, "notes": ["BoltzTraP2 interpolated the bands from 1020 irreducible k-points. The sums over the Fermi surface are at 300 K, without spin–orbit coupling. The plasma frequency is Drude's, unscreened. All electrons are taken to have one mean free path λ, which isn't calculated. Correlations that make electrons heavier are left out."], "values": {"plasma_frequency_eV": 4.54, "rms_fermi_velocity_1e5_m_per_s": 7.1, "resistivity_times_mean_free_path_1e-16_ohm_m2": 18.0, "lowest_plasma_frequency_eV": 4.21, "highest_plasma_frequency_eV": 5.08, "resistivity_times_mean_free_path_along_best_axis_1e-16_ohm_m2": 15.7, "resistivity_times_mean_free_path_along_worst_axis_1e-16_ohm_m2": 19.5}, "structure": {"cell": {"a": 5.489, "b": 10.802, "c": 4.089}, "sites": [["Pd", "2a", 0, 0, 0], ["Pd", "4g", 0.0749, 0.2566, 0], ["Pd", "4h", 0.207, 0.6179, 0.5], ["Zn", "4h", 0.1799, 0.8611, 0.5], ["In", "2c", 0, 0.5, 0]], "relaxed_in": "r²SCAN", "starting_structure": "a calculated one from the Alexandria database"}, "ground_state": {"method": "r²SCAN", "program": "dft", "energy_above_hull_meV_per_atom": 50, "magnetic_order": "none"}, "notes_on_the_results": {"notes": ["The plasma frequency is 5.08 eV along b, 4.28 along a and 4.21 along c, with a root mean square of 4.54. On their own k-mesh, these sums have 0.24 states per eV and atom at the Fermi level.", "The resistivity times λ is 15.7 × 10⁻¹⁶ Ω m² along b, 19.2 along a and 19.5 along c, with a harmonic mean of 18.0.", "The remaining notes are on the crystal's structure and ground state.", "The crystal lies 50 meV per atom above another structure of this formula, one built by analogy with a form of Pd₅Zn₂Tl, in space group I4/mmm."]}, "run_times": {"this_property": ["r²SCAN single point with band energies, 8 runs (16 atoms, 180 k-points): from 19 s (bands at 64 k-points) to 81 s (bands at 320 k-points) on 16 vCPUs (Intel Xeon), summing to 6.5 min.", "BoltzTraP2, band interpolation and Boltzmann transport, 4 runs (16 atoms, 8 bands): from 7 s (64 irreducible k-points) to 12 s (1,020 irreducible k-points) on 4 vCPUs (Intel Xeon), summing to 40 s.", "Together these used 1.8 vCPU-hours."]}}